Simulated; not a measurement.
{"formula": "Bi2SbS4Cl", "space_group": "C2/m", "property": "spin–orbit splittings at the band edges", "method": {"name": "r²SCAN with spin–orbit coupling", "program": "dft", "known_error": "In our tests on 11 semiconductors with no atom heavier than tellurium, r²SCAN's split-off energies were typically 5% under the measured ones (in Carrier and Wei, arXiv:cond-mat/0403409), while its gaps are usually too narrow, and its spin splittings have had only one test against measurement (Sakano et al., arXiv:1205.3005)."}, "notes": ["The bands, and so the gap, were made self-consistent with spin–orbit coupling, with no atom moved.", "The remaining notes are on the crystal's structure and ground state.", "Without spin–orbit coupling, the gap in r²SCAN+rVV10 of a compound of Pb, Bi or Po can be far wider than the real one, as it is in PbTe and Bi₂Te₃.", "With spin–orbit coupling a gap in r²SCAN+rVV10 is usually too narrow, so it needn't be nearer the real one than the gap without."], "structure": {"cell": {"a": 12.554, "b": 3.962, "c": 8.363, "beta": 113.52}, "sites": [["Bi", "4i", 0.2021, 0, 0.7146], ["Sb", "2a", 0, 0, 0], ["S", "4i", 0.1659, 0, 0.3295], ["S", "4i", 0.368, 0, 0.0557], ["Cl", "2d", 0, 0.5, 0.5]], "relaxed_in": "r²SCAN+rVV10", "starting_structure": "a calculated one, made by putting other elements into a structure from the Materials Project or the Crystallography Open Database and relaxing it with the learned potential PET-OMat"}, "values": {"r²SCAN_gap_without_the_coupling_eV": 0.25, "r²SCAN_gap_with_the_coupling_eV": 0.0}, "ground_state": {"method": "r²SCAN+rVV10", "program": "dft", "energy_above_hull_meV_per_atom": 24, "magnetic_order": "none"}, "notes_on_the_results": {"notes": ["With the coupling any gap is under 0.05 eV in this functional, so there are no band edges to tell of.", "HSE06 with the coupling keeps a gap, of 0.13 eV."]}, "run_times": {"this_property": ["r²SCAN single point, 2 runs (8 atoms): 8 s (60 k-points) and 15 s (240 k-points) on 4 vCPUs (Intel Xeon).", "r²SCAN single point with band energies (8 atoms, 120 k-points, bands at 226 k-points): 8 s on 16 vCPUs (Intel Xeon).", "r²SCAN single point with band energies, 2 runs (8 atoms, 120 k-points): 13 s (bands at 30 k-points) and 27 s (bands at 37 k-points) on 4 vCPUs (Intel Xeon).", "r²SCAN+SOC single point with band energies (8 atoms, 108 k-points, with a search for the band edges over many further k-points): 16 s on 16 vCPUs (Intel Xeon).", "Together these used 11 vCPU-minutes."]}}